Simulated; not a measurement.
{"formula": "TlZnSnCl5", "space_group": "C2/c", "property": "orbital make-up of the electronic states", "method": {"name": "r²SCAN+rVV10, with Löwdin's projections of the states", "program": "our DFT code", "known_error": "In our tests on 61 crystals, our DFT code and VASP agreed within 0.05 eV on a centre and 1 point on a share nine times in ten, but another choice of orbitals often changes a share by 10 to 60% of itself, and typically moves a centre by 0.1 eV, or by 0.3 for an early metal's d and 0.7 for a metal's p."}, "notes": ["Our DFT code projects the states on free atoms' orbitals, made orthogonal by Löwdin's method, and our own script averages over energy, so counts and shares are approximate.", "A shell's centre is the mean energy of the middle 80% of its filled states, over all its element's atoms, and its marks are the means around their 10% and 90% points. Its count includes its share of the bonds, so a formally empty shell has one too.", "In our tests against measurement (in arXiv:1505.05245 and arXiv:2007.11150), r²SCAN put the d states of Zn and Cd 1.6 to 3.2 eV too high.", "Energies are from the valence-band top, and states are counted down to −17 eV. A shell may have gaps between its marks, so its centre is a mean and needn't be a level. Weight in a distant band can pull a mark far out, and the centre too.", "The shares of the highest filled and the lowest empty state are means over any states that are degenerate with them. Those within 0.3 eV can differ, since a flatter band nearby can outweigh that state.", "The rest of the states lies in shells that aren't named, such as most elements' outer s, or in no orbital, as between the atoms. Most metals' empty p shells aren't projected on, so their neighbours' counts and shares take in part of that weight.", "These states are calculated without spin–orbit coupling, which would split Sn 5p and Tl 6p.", "The remaining notes are on the crystal's structure and ground state.", "Without spin–orbit coupling, the gap in r²SCAN+rVV10 of a halide of Tl or Pb is typically about 10% too narrow."], "structure": {"cell": {"a": 8.883, "b": 12.157, "c": 9.54, "beta": 113.84}, "sites": [["Tl", "4e", 0, 0.3561, 0.25], ["Zn", "4e", 0, 0.6842, 0.25], ["Sn", "4a", 0, 0, 0], ["Cl", "4e", 0, 0.1061, 0.25], ["Cl", "8f", 0.1264, 0.2119, 0.6325], ["Cl", "8f", 0.1729, 0.4226, 0.9461]], "relaxed_in": "r²SCAN+rVV10", "starting_structure": "a calculated one from the Alexandria database"}, "values": {"filled_shells": {"Tl 6s": {"electrons_per_atom": 2.0, "centre_eV": -3.69, "lower_mark_eV": -5.3, "upper_mark_eV": -1.3}, "Tl 6p": {"electrons_per_atom": 0.7, "centre_eV": null, "lower_mark_eV": null, "upper_mark_eV": -2.3}, "Zn 3d": {"electrons_per_atom": 10.0, "centre_eV": -6.3, "lower_mark_eV": -6.5, "upper_mark_eV": -5.0}, "Sn 5s": {"electrons_per_atom": 2.0, "centre_eV": -4.61, "lower_mark_eV": -7.8, "upper_mark_eV": -0.3}, "Sn 5p": {"electrons_per_atom": 1.3, "centre_eV": null, "lower_mark_eV": null, "upper_mark_eV": -2.6}, "Cl 3p": {"electrons_per_atom": 5.5, "centre_eV": -2.81, "lower_mark_eV": -5.0, "upper_mark_eV": -1.6}}, "shares_within_0.3_eV_of_the_valence_band_top_percent": {"Cl 3p": 61, "Sn 5s": 34, "Sn 5p": 1, "Tl 6p": 1, "the rest": 2}, "shares_within_0.3_eV_of_the_conduction_band_bottom_percent": {"Sn 5p": 51, "Tl 6p": 18, "Cl 3p": 10, "the rest": 21}, "shares_of_the_highest_filled_state_percent": {"Cl 3p": 61, "Sn 5s": 36, "Tl 6p": 1, "the rest": 2}, "shares_of_the_lowest_empty_state_percent": {"Sn 5p": 58, "Cl 3p": 9, "Tl 6p": 5, "the rest": 28}}, "ground_state": {"method": "r²SCAN+rVV10", "program": "our DFT code", "energy_above_hull_meV_per_atom": 54, "magnetic_order": "none"}, "notes_on_the_results": {"notes": ["Part of Tl 6p lies far down, among the s bands, which pull its lower mark down to −15.3 eV, and can pull its centre too, which comes out at −5.76 eV, so neither is given as a value.", "Part of Sn 5p lies far down, among the s bands, which pull its lower mark down to −15.1 eV, and can pull its centre too, which comes out at −5.33 eV, so neither is given as a value."]}, "run_times": {"this_property": ["Our DFT code, r²SCAN+rVV10 single point with density of states (16 atoms, 48 k-points, 448-point k-mesh for the density of states): 68 s on 16 vCPUs (Intel Xeon)."]}}